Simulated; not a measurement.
{"formula": "CsMn2SbCl8", "space_group": "R32", "property": "band gap", "method": {"name": "HSE06, without phonons or spin–orbit coupling, but for the values that name the coupling", "program": "dft", "known_error": "We have no test on such magnets, and in our tests on 44 magnetic insulators of 3d metals HSE06 missed the measured gap by 0.7 eV on average."}, "notes": ["HSE06's band edges were sought on its k-mesh, at points where the ground state's bands lie at or near their edges, and where its own levels pointed to a narrower gap. So a place that symmetry doesn't fix is usually taken from those bands, and is only rough.", "Excitations within a partly filled d shell can absorb light far below this gap.", "That is with the moments along c, and is only an estimate, since a magnet's band edges may be other states in the two methods.", "Coordinates of k are in the reciprocal axes of the conventional cell.", "The remaining notes are on the crystal's structure and ground state.", "r²SCAN+U+rVV10 can choose the wrong magnetic order, or give one to a crystal that really has none."], "caution": "The crystal's structure or ground state is in some doubt; see the notes after the results.", "values": {"band_gap_eV": 3.73, "gap_type": "indirect", "valence_top_at": "near k = (0.1, 0.05, 0.08)", "conduction_bottom_at": "zone-boundary point k = (0, 0.5, 1)", "least_direct_gap_eV": 3.83, "least_direct_gap_at": "near k = (0.19, 0, 0.08)", "band_gap_with_spin_orbit_eV": 3.56, "sizes_of_the_largest_moments_within_atomic_spheres_μB": {"Mn": 4.27}}, "structure": {"cell": {"a": 6.352, "c": 29.267}, "sites": [["Cs", "3a", 0, 0, 0], ["Mn", "6c", 0, 0, 0.2527], ["Sb", "3b", 0, 0, 0.5], ["Cl", "6c", 0, 0, 0.3307], ["Cl", "18f", 0.0238, 0.3362, 0.5586]], "relaxed_in": "r²SCAN+U+rVV10 (U = 1.7 eV on Mn)", "starting_structure": "a calculated one from the Alexandria database"}, "ground_state": {"method": "r²SCAN+U+rVV10", "program": "dft", "energy_above_hull_meV_per_atom": 134, "band_gap_eV": 3.05, "band_gap_with_spin_orbit_eV": 2.88, "magnetic_order": "antiferromagnetic"}, "notes_on_the_results": {"notes": ["The gap with spin–orbit coupling is HSE06's, less the 0.17 eV that the coupling takes from the gap in r²SCAN+U+rVV10 on this structure.", "The remaining notes are on the crystal's structure and ground state.", "The crystal's relaxation moved far from the starting structure."]}, "run_times": {"this_property": ["HSE06 single point with band energies (12 atoms, 25 k-points, bands at 6 k-points, spin-polarised): 70 s on 16 vCPUs (Intel Xeon)."]}}